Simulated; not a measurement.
{"formula": "MgInAlSe4", "space_group": "I-4", "property": "vacancy", "of": {"defect": "In vacancy", "ends_as": "Al on In's site beside a vacancy of Al", "charge": 0}, "method": {"name": "r²SCAN+rVV10 supercell, relaxed in a fixed cell", "program": "dft", "known_error": "In 25 pure metals the vacancy's energy was 0.3 eV from the measured one on average and up to 1.1 eV off, and five vacancies other than O's in compounds with a gap were 0.2 to 1.1 eV too low; no alloy or metallic compound was checked, and of magnetic compounds only two oxides, whose O vacancies were 0.3 and 0.9 eV too high."}, "notes": ["It is in a supercell of 63 atoms that repeats every 10.9 Å.", "In the compound the chemical potential of In is at most its element's, and wherever it is lower, the vacancy costs less by as much.", "Only the neutral defect was calculated, though in a crystal with a gap a charged one may cost less.", "The remaining notes are on the crystal's structure and ground state.", "The gap in r²SCAN+rVV10 is typically 20 to 30% too narrow, by our tests."], "values": {"formation_energy_with_its_atom_put_in_its_element_eV": 3.88, "the_same_with_no_atom_moved_eV": 5.24, "element_as": "fcc In (space group Fm-3m)", "change_of_net_moment_muB": 1.0}, "structure": {"cell": {"a": 5.88, "c": 10.892}, "sites": [["Mg", "2a", 0, 0, 0], ["In", "2b", 0, 0, 0.5], ["Al", "2c", 0, 0.5, 0.25], ["Se", "8g", 0.2483, 0.2485, 0.1409]], "relaxed_in": "r²SCAN+rVV10", "starting_structure": "a calculated one from the Alexandria database"}, "ground_state": {"method": "r²SCAN+rVV10", "program": "dft", "energy_above_hull_meV_per_atom": 4, "magnetic_order": "none"}, "notes_on_the_results": {"notes": ["Relaxing moves the nearest atoms: 4 Se by 0.13 to 0.25 Å inwards. One Al atom moves into the empty site and leaves its own, so the defect is an antisite beside a vacancy of Al. The distances that shorten by 0.4 Å or more, to under 3.6 Å, are 2 Al–Se from 4.77 to 2.43 Å, 1 Se–Se from 4.16 to 2.41 Å, 1 Al–Se from 6.31 to 2.42 Å and 1 Se–Se from 4.16 to 3.18 Å.", "The crystal's gap in r²SCAN+rVV10 is 2.41 eV, and the vacancy leaves 1.0 electrons in it, about 0.6 eV above the valence band, and 1.0 empty states in it, about 1.6 eV above the valence band, and 2.0 empty states in it, about 2.1 eV above the valence band.", "A learned potential (PET-OMat) gave DFT its first guess. It also pushed the atoms around this vacancy to look for other minima, and the lowest that it reached in that way led DFT to a higher form. Three further starting structures for DFT had a new bond between two of the vacancy's anions, or one anion moved into the empty site. Those gave no clearly lower form. The potential also relaxed nearby atoms of other elements into the empty site. Only its lowest result was a further starting structure for DFT, with one Al moved in from 4.0 Å away. That led to the lowest form. A form with the site still empty could persist behind a barrier, which wasn't calculated. Such a search can miss a still lower form. Also relaxed: the same site from a pushed guess, 1.02 eV higher (its largest move is Se's 1.34 Å, its shortest new contact is Se–Se at 2.49 Å and its highest filled level lies about 0.4 eV above the valence band); the same site from its first guess, 1.22 eV higher (its largest move is Se's 0.23 Å); the same site from a starting structure with an anion in the empty site, 1.34 eV higher (its largest move is Se's 1.85 Å, its shortest new contact is Se–Se at 2.41 Å and its highest filled level lies about 0.8 eV above the valence band); the same site from a starting structure with bonded anions, 1.68 eV higher. Part of that comparison is only on the relaxation's coarser k-points."]}, "run_times": {"this_property": ["The learned potential PET-OMat, relaxations of a supercell with a vacancy (62 atoms, 1 defect position): 32 s on 16 vCPUs (AMD EPYC).", "r²SCAN+rVV10 relaxation in a fixed cell, 10 runs (62 atoms, 4 k-points): from 29 s (5 steps) to 95 s (spin-polarised, 7 steps) on 16 vCPUs (AMD EPYC), summing to 9.4 min.", "r²SCAN+rVV10 single point, 14 runs (62 atoms, spin-polarised): from 24 s (4 k-points) to 2.6 min (3×3×3 k-mesh) on 16 vCPUs (AMD EPYC), summing to 10 min.", "r²SCAN+rVV10 single point, 2 runs (7 atoms): 5 s (36 k-points) and 10 s (243 k-points) on 4 vCPUs (AMD EPYC).", "r²SCAN+rVV10 relaxation in a fixed cell (62 atoms, 4 k-points, 6 steps): 7.1 min on 4 vCPUs (Intel Xeon).", "r²SCAN+rVV10 relaxation in a fixed cell, 2 runs (4 k-points): 1.9 min (63 atoms, 8 steps) and 3.0 min (62 atoms, spin-polarised, 7 steps) on 16 vCPUs (Intel Xeon).", "r²SCAN+rVV10 single point, 5 runs (62 atoms, 4 k-points, spin-polarised): 3.0 to 7.1 min each on 4 vCPUs (Intel Xeon), summing to 22 min.", "r²SCAN+rVV10 single point (62 atoms, 3×3×3 k-mesh, spin-polarised): 7.9 min on 16 vCPUs (Intel Xeon).", "Together these used 11 vCPU-hours.", "Its runs, timed or not, include those on the perfect crystal, but not any shared ones behind its element's energy.", "Besides those, the learned potential PET-OMat, relaxations with an atom of another element moved into the empty site: 10 min on 16 vCPUs (AMD EPYC), for 64 vacancies at once."]}}